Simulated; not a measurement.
{"formula": "K2V3O8", "space_group": "P4bm", "property": "surface energy and band edges", "of": {"face": "(1 0 0)", "termination": "O, with K at 1.23 Å beneath it as cut"}, "method": {"name": "r²SCAN+U (U = 1 eV on V) on a slab, with HSE06 for the band edges that are marked so", "program": "dft", "known_error": "Magnets with a gap are untested, and on ten faces of other crystals ionisation energies were on average 0.8 eV too low in r²SCAN and 0.4 eV off in HSE06, and up to 1.7 and 1.1 too low. No slab in those tests had a U."}, "notes": ["The slab was started in the crystal's magnetic order, and no other was tried at the face.", "The band edges are the crystal's own, and leave out the face's states in the gap.", "The moments are sizes, for each element's outermost atoms, however deep those lie. Each is within a sphere whose radius is about 0.4 of its atom's shortest bond, so a change in that bond at the face changes the value by that alone.", "The cut isn't flat, but goes round some atoms.", "The cut breaks 17.1 K–O (2.77 to 3.52 Å) and 4.3 V–O (1.95 Å) bonds per nm², for the two new faces together.", "The slab is bare and stoichiometric. A learned potential (PET-OMat) chose its cut and starting positions, from which r²SCAN+U relaxed it, with its middle held. A reconstruction may have been missed.", "The remaining notes are on the crystal's structure and ground state.", "r²SCAN+U can choose the wrong magnetic order, or give one to a crystal that really has none.", "A U can give moments to a compound with one d electron that really has none, as it does the metal SrVO₃, and VO₂, whose ions really pair."], "caution": "Some of these results are doubtful; see the notes after them.", "values": {"surface_energy_J_per_m2": 0.64, "ionisation_energy_eV": 5.25, "electron_affinity_eV": 3.57, "ionisation_energy_hse06_eV": 6.25, "electron_affinity_hse06_eV": 3.27, "gap_at_face_eV": 1.48, "filled_surface_states_above_valence_top_eV": 0.21, "tensile_surface_stress_averaged_over_directions_N_per_m": 0.9, "outer_atoms_move_out_from_slab_middle_A": {"O": -0.19}, "moment_within_spheres_of_topmost_atoms_μB": {"V": 0.01}, "their_moment_within_spheres_in_the_crystal_μB": {"V": 0.04}}, "structure": {"cell": {"a": 8.872, "c": 5.282}, "sites": [["K", "4c", 0.1691, 0.6691, 0], ["V", "2a", 0, 0, 0.461], ["V", "4c", 0.3659, 0.8659, 0.4685], ["O", "2a", 0, 0, 0.7639], ["O", "2b", 0.5, 0, 0.3465], ["O", "4c", 0.3693, 0.8693, 0.7777], ["O", "8d", 0.0866, 0.1921, 0.3533]], "relaxed_in": "r²SCAN+U (U = 1 eV on V)", "starting_structure": "a calculated one from the Materials Project", "slab": {"atoms": 78, "thickness_A": 26.6, "surface_cell": {"a": 5.28, "b": 8.87, "gamma": 90.0}}}, "ground_state": {"method": "r²SCAN+U", "program": "dft", "energy_above_hull_meV_per_atom": 0, "magnetic_order": "ferromagnetic", "kind_of_order_is_decided_in_this_method": false}, "notes_on_the_results": {"notes": ["Those differ slightly, which adds to the error of any difference between the runs, and can by itself fail a check.", "In HSE06 the crystal and the slab may have their open shells in different states, so its band edges are less sure.", "In the slab's middle, the orbitals that have a U started from the crystal's own filling. Near its faces they went on from a thinner slab's, which had started from that too. The free atoms were slightly shaken. Some or all of the outer V ions ended in another filling than the crystal's. The outer ions' other fillings weren't searched, and one may lie lower.", "Another cut of this face gives 0.64 J/m².", "The remaining notes are on the crystal's structure and ground state.", "The magnetic order is undecided, since the lowest states are too close to rank with confidence."]}, "run_times": {"this_property": ["The learned potential PET-OMat, first guess at the structure, which DFT may not use (26 atoms): 7 s on 4 vCPUs (Intel Xeon).", "The learned potential PET-OMat, screening and relaxations of candidate slabs, 8 runs: from 13 s (at most 96 atoms) to 6.6 min (at most 96 atoms, 6 faces) on 16 vCPUs, summing to 28 min.", "r²SCAN+U single point (78 atoms, 9 k-points, spin-polarised, cell with vacuum): 20 min on 16 vCPUs (AMD EPYC).", "r²SCAN+U single point, 2 runs (spin-polarised, cell with vacuum): 19 min (130 atoms, 6 k-points) and 39 min (78 atoms, 49 k-points) on 32 vCPUs (Intel Xeon).", "r²SCAN+U single point, 4 runs (26 atoms, spin-polarised): from 32 s (36 k-points) to 46 s (48 k-points) on 4 vCPUs (AMD EPYC), summing to 2.5 min.", "r²SCAN+U single point, 14 runs (spin-polarised): from 26 s (26 atoms, 60 k-points) to 32 min (182 atoms, 6 k-points, cell with vacuum) on 16 vCPUs, summing to 73 min.", "r²SCAN+U single point, 3 runs (spin-polarised, cell with vacuum): from 19 min (156 atoms, 28 k-points) to 37 min (130 atoms, 42 k-points) on 32 vCPUs (AMD EPYC), summing to 81 min.", "r²SCAN+U relaxation in a fixed cell, 5 runs (spin-polarised): from 49 s (26 atoms, 36 k-points, 6 steps) to 11 min (78 atoms, 8 k-points, cell with vacuum, 27 steps) on 16 vCPUs (AMD EPYC), summing to 20 min.", "r²SCAN+U single point with band energies, 2 runs (78 atoms, 12 k-points, bands at 29 k-points, spin-polarised, cell with vacuum): 4.7 min each on 16 vCPUs (AMD EPYC).", "r²SCAN+U single point with band energies (26 atoms, 16 k-points, bands at 1 k-point, spin-polarised): 22 s on 4 vCPUs (AMD EPYC).", "HSE06 single point with band energies (26 atoms, 16 k-points, bands at 2 k-points, spin-polarised): 50 s on 16 vCPUs (AMD EPYC).", "HSE06 single point, 2 runs (52 atoms, 6 k-points, spin-polarised, cell with vacuum): 62 to 67 min each on 16 vCPUs (AMD EPYC).", "r²SCAN+U single point, out of memory (130 atoms, 42 k-points, spin-polarised, cell with vacuum): 63 s on 32 vCPUs (AMD EPYC).", "Together these used 150 vCPU-hours.", "These runs were for 7 cuts of its faces together."]}}